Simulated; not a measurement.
{"film": "Mo3Si", "face": "Mo₃Si(110)", "precursor": "MoF6", "co_reactants": ["SiH3N(CH3)2"], "about": "A calculated cycle of thermal atomic layer deposition (ALD), in growth on one face of the film itself, so it says nothing of nucleation on another material. Its values are calculated, and use a measurement only where they say so. The precursor and the process may never have been tried, and volatility wasn't calculated. * marks an adsorbed species, (g) a gas and (s) a solid. Formulas show which atoms are joined, and no multiple bonds.", "caveat": "In rev-vdW-DF2's tests of this slab with Cl, CO and an adatom, a finer k-mesh than the energies' moved an energy of adsorption by up to 0.008 eV (0.5%), a wider cell (where the site was the same) by 0.005 eV (0.3%), and more held layers by 0.05 eV (3.1%), where the percentages are of those energies' mean size.", "series": ["Thermal ALD on Mo₃Si(110) with SiH3N(CH3)2, in which the metal's precursor changes", "Thermal ALD on Mo₃Si(110) from MoF6, in which the co-reactant changes", "Thermal ALD from MoF6 and SiH3N(CH3)2, in which the film or its face changes"], "conditions": "MoF6 at 10 Pa for 2 s, then SiH3N(CH3)2 at 100 Pa for 10 s, each followed by 5 s in vacuum.", "method": {"slab": "The slab was cut from the crystal at rev-vdW-DF2's lattice (a = 4.891 Å), and is 6.7 Å thick, with its lowest 44% of atoms held and Si outermost. In rev-vdW-DF2 it had the lowest surface energy of 15 endings of 5 low-index faces that aren't polar, each in its smallest cell, at chemical potentials midway between those of the film's equilibria with its two neighbouring solids.", "dft": "Plane-wave PAW DFT in our DFT code. Each adsorbed fragment and each step was calculated alone on a slab about 11 to 14 Å wide. Learned potentials proposed poses and paths, and rev-vdW-DF2 gave the structures and the adsorbates' harmonic vibrations. r²SCAN+rVV10, optB88-vdW and RPBE are single points on those. optB88-vdW is close kin to rev-vdW-DF2, so their agreement shows little. RPBE has no dispersion, and can leave a molecule unbound on those structures, which acts as a false barrier to its landing, so its kinetics means little for bulky precursors.", "network": "The steps were listed by rule: the loss of each ligand, the scissions of small fragments, chosen transfers of H and of ligands, and the ways to volatile products. A step outside that list may be faster. A metal complex or silane that any of our cycles doses is taken only in the pose in which it lands, even where a step makes it on the face. Some have a form that is lower by 0.2 to about 2 eV, so such a step can be far too slow. A larger ligand breaks down only by the one or two routes that a rough search with the learned potential PET-MAD found easiest, and takes H in one order. That choice matters: for one Ru precursor, adding other cycles' carbon fragments cut the growth 7 to 600 times, and the precursor's own deposition thousands of times.", "rates": "Harmonic transition-state theory, on the adsorbates' own modes less a saddle's lowest, with those under 50 cm⁻¹ raised to that, and ideal gases with their full entropy. There's no tunnelling, and equivalent paths count once. Diffusion and a molecule's landing in its adsorbed state are assumed to have no barrier. An atom joins or leaves a solid, with no barrier, as a bare adatom. On a flat face a lone one usually lies well above the solid, so the last ligand may leave more easily at a real step or island. A metal atom can also do so with one of the face's O, as at a kink, and in a further run with one halogen. Either can give etching, which may or may not be real. Where DFT's layers of a compound film's own elements, or of Al or Zn, gather into islands, atoms also pass straight between those and the solids, which can speed etching as well as growth, though a step's values are a lone adatom's. Other atoms first have to leave theirs.", "simulation": "Our own mean-field rate equations, with 15 sites a nm² and nothing fitted to measurements, ran from the clean face for up to 100 cycles. Residues can go on building up for thousands, so even a growth that isn't marked as still changing may later fall, or stop. By-products never return, one with a metal, Si or B but no C or H leaves no faster than its vapour pressure in that functional allows (where it isn't also a reactant, and the calculated solids and 100 Pa of O2 can make it up; RPBE's is often many powers of ten above the others', and can give false etching), and the face keeps its structure. In a cycle, residues stay on top and block the face, and a solid that their chemical potentials favour is only noted. The precursor was also run by itself, on the steps that all its cycles on this face share, and once more with its metal's carbides, nitrides, oxides and phosphides free to grow and one atomic layer of the film within reach. Any carbon of its own can also become graphite, with no barrier, in a third such run, and in no other. In those three its own O, and its N except on a nitride, are crowded as its other fragments are. No other solid has a surface of its own, so the model can miss the growth of an oxide that ends a real window. The cycles ended sooner only where they repeated exactly, or were very slow to integrate. Any others are marked as still changing if their deposit varied by over 5% plus 0.005 atoms a nm² in the last 30, unless they swing. A swing's mean can depend on the time steps. The metal and each calculated compound of the film's two elements can grow, with no barrier to nucleation or to mixing, though a bare metal atom reaches a compound only through its pure solid, and one atomic layer of the earlier film can react in each cycle, or in the whole of a reactant's run by itself. Many windows rest on that depth. Si or B that nothing takes up stays adsorbed, so its dose limits itself by assumption. Bare foreign adatoms that are under 1e-20 a site name no solid, unless the face also holds islands of them, or bare carbon chains.", "crowding": "A fragment's binding weakens as in DFT's layers of it, or of one with the same two or more atoms other than H, and steeply beyond the densest, which a small cell can make too sharp for a large ligand. Any other, and NH3, is raised by the layer's spreading pressure times its van der Waals footprint, and if it's volatile by at most its binding. Any attraction in DFT's layers is left out, unless single atoms gather into islands. A gas with a calculated vapour pressure counts as volatile above 1e-4 Pa, a sharp switch that can itself start or stop the growth. Only this cycle's own layers lend their curves, so another cycle on this face may crowd the same fragment differently. A molecule that may lie on top of the layer takes almost no room, so one that evaporates slowly can pile up past a layer. A metal complex's saddle is raised as its reactants are, and any other by the mean of its two sides. There are no hydrogen bonds between unlike species, so NH3 and H2O are hindered too much. In 5678 of our rev-vdW-DF2 calculations of a fragment or a saddle in a layer of another, made after this rule was chosen, the mean rise was 0.52 eV, and 0.80 eV by this rule, whose mean error was 0.50 eV (77% of the rises' mean size). 40% of those layers were of O, CO, Cl or F, and 75% on pure metals. A full layer can jam, since a step's products need their whole size in it, which can give a false lack of growth. Growth can be very sensitive to those sizes: making one residue 7% smaller cut one cycle's a hundredfold, and giving fragments that differ only in H their own sizes, in place of one, moved some onsets by over 200 K, in several functionals alike. The model also assumes that H crowds only H, that bare metal atoms crowd only each other, that a co-reactant's own O, N, halogen, Si, B, Al or Zn species crowd only each other (but for O beside a halide or oxide precursor), and that all the rest crowd each other. In DFT's layers those groups do crowd each other. The assumption stands in for a real layer's defects and for reactions on top of it, so the groups' amounts can add up to more than a real face holds. One further run has a single group. Where a layer was calculated in two cells, and its lone fragment binds more strongly in the wider one than in the narrower, that gain is left out, as is any smaller repulsion."}, "checks_against_measurements": ["This model missed our pass mark against published processes (70% of each outcome right, and temperatures within 50 K, better than guessing their median and 75% in order). So did an earlier version, whose cases guided its changes. It ran at its own doses, on flat faces, and is fitted to no case, but wasn't built blind to any. Growth counted, self-limited or not, at any temperature that the paper tried, unless one foreign solid stayed favoured. The figures are rev-vdW-DF2's. Its new cases are too few for a pass. Of 6 processes that grew the metal, it grew it in 3, but all of those are just old cases with one more dose. In 6 that grew an oxide or a nitride, it grew no metal, but nothing else either. For 7 precursors, its temperatures of decomposition were a mean 219 K from the published ones (42% of the absolute temperature; +162 K with its sign), or 120 K (23%; +40 K) if their carbon can become graphite, against 85 K for guessing their median. Many of the published ones are only upper bounds, and one is disputed. On the old cases, which are no test of the changes, it grew the metal in 19 of the 24 that did (RPBE in 4, and rev-vdW-DF2 in 2 if every adsorbate crowds every other), and wrongly in 3 of the 11 that didn't. It was off by 78 K (16%; +58 K) in 18 lowest reported temperatures of growth, against 47 K for guessing, and by 267 K (50%; +255 K) in 8 of decomposition, or 126 K (24%; +37 K) with graphite, against 86 K. Temperatures outside 50 to 650 °C count as those ends, and without graphite 9 of the 15 precursors didn't decompose below 650 °C. Most of the processes that grew the metal burn the ligands of Ru, Rh or Ir, and none confirms the model's growth from a chloride, or of a silicide or an aluminide.", "Against the tabulated enthalpies of 26 whole reactions of 12 precursors (halides, carbonyls and RuO₄), for each molecule of precursor, the mean absolute error was 1.57 eV (47% of the mean size) in rev-vdW-DF2, 1.59 (47%) in r²SCAN+rVV10, 1.94 (57%) in optB88-vdW and 1.76 (52%) in RPBE. Every one was too far uphill in every method, so the methods' spread doesn't show this error. VASP repeated three of them in all but RPBE, and was a further 0.05 to 0.36 eV uphill (2% to 13% of the error). In rev-vdW-DF2, 93 differences between them of over 0.3 eV (5.1 on average) were 15% off, and 95% had the right sign. So rev-vdW-DF2 missed our pass mark (0.5 eV and 15%). For 3 that burn two precursors' ligands, the mean absolute error was 5.53 eV (8.9% of the mean size) in rev-vdW-DF2, 4.46 (7.1%) in r²SCAN+rVV10, 5.67 (9.1%) in optB88-vdW and 4.88 (7.8%) in RPBE. So rev-vdW-DF2 missed our pass mark (the same).", "Against 15 barriers of small molecules on Ru, Rh, Ir and NiAl, derived from measurements (three are those of functionals that match molecular beams, one of them RPBE), the mean absolute error was 0.41 eV (46% of the mean size) in rev-vdW-DF2, 0.50 (55%) in r²SCAN+rVV10, 0.35 (39%) in optB88-vdW and 0.16 (18%) in RPBE. On average rev-vdW-DF2 put the 7 from the gas 0.56 eV (77%) too low, the 5 splittings on the surface 0.29 eV (31%) too low and the 3 recombinations 0.28 eV (22%) too high. In rev-vdW-DF2, 29 differences between them of over 0.2 eV (0.87 on average) were 58% off, and 86% had the right sign. So rev-vdW-DF2 missed our pass mark (0.2 eV and 25%, with differences under 50% off and 85% right in sign). RPBE met it. Trends between faces are barely tested. No measured case had a halogen, a precursor or a large ligand, or was on Mo or a silicide.", "Against 9 binding energies of H, O and small molecules on Ru, Rh and Ir, derived from measurements, the mean absolute error was 0.33 eV (29% of the mean size) in rev-vdW-DF2, 0.49 (43%) in r²SCAN+rVV10, 0.33 (29%) in optB88-vdW and 0.29 (25%) in RPBE. In rev-vdW-DF2, all of them were too strong. RPBE's error is mostly that of NH₃ and two alkanes, which it binds too weakly or not at all. In rev-vdW-DF2, 7 differences between them of over 0.2 eV (0.61 on average) were 25% off, and 100% had the right sign. So rev-vdW-DF2 missed our pass mark (0.2 eV and 25%, with differences under 50% off and 85% right in sign). Trends between faces are barely tested. No measured case had a halogen, a precursor or a large ligand, or was on Mo or a compound."], "this_network": {"fragments": 71, "steps": {"with a saddle": 111, "with no saddle on their lowest proposed path": 2, "dropped, since a fragment of theirs falls apart by itself": 1}, "layers": 17}, "how_steps_are_given": "Each functional's list is the reaction energy and the barrier (electronic, in eV), and log10 of the rate constant per second at 200, 300 and 400 °C. All are for the bare face, and count from reactants that lie apart, so crowding changes them. A rate is the constant times each reactant's coverage, and a landing's is for one site at its dose's pressure. The bonds and the prefactor are rev-vdW-DF2's, and the prefactor goes with the electronic barrier at 300 °C. The lists of fastest steps rank only scissions, chosen transfers and desorption, and not additions or most other reverse steps, which may be faster.", "cycle": {"simulation": "rev-vdW-DF2's at 325 °C", "outcome": "self-limited growth, off the film's composition, with solid C favoured; a dose converts or removes nearly all of the main solid within reach, so the amounts may depend on that assumed depth", "its last cycle's balance for each Mo atom, to two figures, without traces but with side reactions, which an endless supply of gas can make huge": "MoF6(g) + 3.8 SiH3N(CH3)2(g) → MoSi2(s) + 1.2 SiF4(g) + 3.6 CH3NCH2(g) + 0.48 SiF2(g) + 0.062 C2H2(g) + 0.13 HCN(g) + 7.7 H2(g)", "route": "One closed route along that cycle's net flows, for one unit of MoSi2. Others run beside it, so its net reaction needn't be the balance.", "net": {"reaction": "MoF6(g) + 7/2 SiH3N(CH3)2(g) → MoSi2(s) + 3/2 SiF4(g) + 7/2 CH3NCH2(g) + 7 H2(g)", "electronic energy, and free energy at 200, 300 and 400 °C with each gas at 1 bar, in eV": {"rev-vdW-DF2": [-2.9, -7.93, -8.81, -9.7], "r²SCAN+rVV10": [-2.88, -7.9, -8.78, -9.67], "optB88-vdW": [-2.39, -7.42, -8.29, -9.19], "RPBE": [-3.05, -8.08, -8.95, -9.85]}, "agreement": "The functionals agree on the sign at 300 °C, where they differ by up to 0.66 eV, or 8% of its mean size.", "by_other_methods": {"about": "Enthalpy at 298 K, partly from measurement. The gases and the solid's free atoms are in each method, in Gaussians, with rev-vdW-DF2's vibrations. The atoms condense by their elements' measured enthalpies of sublimation (CRC Handbook, 2000), and a compound forms from its elements in rev-vdW-DF2. It has no spin–orbit coupling, whose lowering of a heavy atom would put deposition further downhill. No rate or simulation uses it. Against the tabulated enthalpies of 12 reductions of gaseous halides and oxides by H₂, the mean absolute error was 0.46 eV (20% of the mean size) in ωB97M-V, 0.55 (23%) in ωB97M(2) and 0.35 (15%) in CCSD(T). So ωB97M-V missed our pass mark (0.5 eV and 15%). On the 26 reactions by which the slabs' methods were checked, the mean absolute error was 0.72 eV (21% of the mean size) in ωB97M-V, 0.85 (25%) in ωB97M(2) and 0.32 (9.4%) in CCSD(T). On the 3 that burn ligands, the mean absolute error was 1.68 eV (2.7% of the mean size) in ωB97M-V, 1.68 (2.7%) in ωB97M(2) and 0.32 (2.1%) in CCSD(T) (on the 1 that gave a value). No scored case had Rh or Ir.", "enthalpy_at_25_°C_eV": {"CCSD(T)": -6.5, "ωB97M-V": -5.4, "ωB97M(2)": -5.05}}}, "doses": [{"dose": "MoF6", "sum": "MoF6(g) + 3/2 Si* → Mo(s) + 3/2 SiF4(g)", "steps": [{"step": "MoF6(g) → MoF6*", "rev-vdW-DF2": [-1.98, 0.0, 3.7, 3.7, 3.7], "r²SCAN+rVV10": [-2.59, 0.0, 3.7, 3.7, 3.7], "optB88-vdW": [-2.22, 0.0, 3.7, 3.7, 3.7], "RPBE": [-1.26, 0.0, 3.7, 3.7, 3.7]}, {"step": "MoF6* → MoF5* + F*", "rev-vdW-DF2": [-1.3, 0.56, 5.3, 6.4, 7.1], "r²SCAN+rVV10": [-1.1, 0.92, 1.5, 3.2, 4.4], "optB88-vdW": [-1.13, 0.66, 4.2, 5.5, 6.3], "RPBE": [-0.77, 1.03, 0.3, 2.2, 3.6], "bonds_at_the_saddle": "Mo–F 2.58 Å", "log10_prefactor": 11.3}, {"step": "MoF5* → MoF4* + F*", "note": "In DFT further bonds parted beyond its top.", "rev-vdW-DF2": [-0.73, 0.21, 11.0, 11.4, 11.7], "r²SCAN+rVV10": [-0.6, 0.23, 10.7, 11.2, 11.5], "optB88-vdW": [-0.73, 0.21, 10.9, 11.3, 11.6], "RPBE": [-0.98, 0.12, 12.0, 12.2, 12.3], "bonds_at_the_saddle": "Mo–F 2.96 Å", "log10_prefactor": 13.2}, {"step": "MoF4* → MoF3* + F*", "rev-vdW-DF2": [-0.45, 0.13, 11.2, 11.4, 11.6], "r²SCAN+rVV10": [-0.43, 0.14, 11.1, 11.3, 11.5], "optB88-vdW": [-0.45, 0.13, 11.2, 11.4, 11.6], "RPBE": [-0.55, 0.16, 10.8, 11.1, 11.3], "bonds_at_the_saddle": "Mo–F 3.04 Å", "log10_prefactor": 12.6}, {"step": "MoF3* → MoF2* + F*", "note": "In DFT further bonds parted beyond its top.", "rev-vdW-DF2": [-0.08, 0.08, 12.7, 12.9, 13.0], "r²SCAN+rVV10": [0.05, 0.09, 12.6, 12.8, 12.9], "optB88-vdW": [-0.08, 0.1, 12.5, 12.7, 12.8], "RPBE": [-0.26, 0.0, 13.0, 13.1, 13.1], "bonds_at_the_saddle": "Mo–F 2.54 Å", "log10_prefactor": 13.6}, {"step": "MoF2* → MoF* + F*", "rev-vdW-DF2": [-0.5, 0.07, 11.7, 11.8, 11.9], "r²SCAN+rVV10": [-0.52, 0.09, 11.5, 11.6, 11.7], "optB88-vdW": [-0.49, 0.08, 11.6, 11.8, 11.9], "RPBE": [-0.54, 0.09, 11.5, 11.6, 11.8], "bonds_at_the_saddle": "Mo–F 1.99 Å", "log10_prefactor": 12.4}, {"step": "MoF* → Mo* + F*", "rev-vdW-DF2": [0.46, 1.07, 0.5, 2.5, 3.9], "r²SCAN+rVV10": [0.5, 1.11, 0.0, 2.1, 3.6], "optB88-vdW": [0.44, 1.01, 1.1, 3.0, 4.3], "RPBE": [0.49, 1.1, 0.2, 2.3, 3.7], "bonds_at_the_saddle": "Mo–F 4.24 Å", "log10_prefactor": 11.9}, {"step": "Si* + F* → SiF*", "times": "3/2", "rev-vdW-DF2": [0.08, 0.58, 6.3, 7.4, 8.2], "r²SCAN+rVV10": [0.03, 0.66, 5.4, 6.7, 7.5], "optB88-vdW": [0.04, 0.57, 6.4, 7.5, 8.2], "RPBE": [0.02, 0.62, 5.8, 7.0, 7.8], "bonds_at_the_saddle": "F–Si 1.85 Å", "log10_prefactor": 12.5}, {"step": "SiF* + F* → SiF2*", "times": "3/2", "rev-vdW-DF2": [-0.15, 0.45, 7.6, 8.4, 9.0], "r²SCAN+rVV10": [-0.18, 0.47, 7.3, 8.2, 8.8], "optB88-vdW": [-0.2, 0.46, 7.5, 8.3, 8.9], "RPBE": [-0.13, 0.52, 6.8, 7.8, 8.4], "bonds_at_the_saddle": "F–Si 1.85 Å", "log10_prefactor": 12.3}, {"step": "SiF2* + F* → SiF3*", "times": "3/2", "rev-vdW-DF2": [-0.35, 0.08, 11.5, 11.7, 11.8], "r²SCAN+rVV10": [-0.41, 0.11, 11.2, 11.4, 11.6], "optB88-vdW": [-0.4, 0.08, 11.5, 11.6, 11.7], "RPBE": [-0.32, 0.17, 10.6, 10.9, 11.1], "bonds_at_the_saddle": "Si–F 2.72 Å", "log10_prefactor": 12.4}, {"step": "SiF3* + F* → SiF4*", "times": "3/2", "rev-vdW-DF2": [0.43, 1.08, 0.5, 2.5, 3.9], "r²SCAN+rVV10": [0.26, 1.06, 0.8, 2.7, 4.1], "optB88-vdW": [0.44, 1.1, 0.4, 2.4, 3.8], "RPBE": [0.26, 1.31, -1.9, 0.5, 2.2], "bonds_at_the_saddle": "Si–F 2.03 Å", "log10_prefactor": 12.0}, {"step": "SiF4* → SiF4(g)", "times": "3/2", "rev-vdW-DF2": [0.21, 0.21, 13.0, 13.1, 13.1], "r²SCAN+rVV10": [0.28, 0.28, 12.4, 12.7, 12.9], "optB88-vdW": [0.29, 0.29, 12.2, 12.6, 12.8], "RPBE": [-0.1, 0.0, 13.0, 13.1, 13.1], "log10_prefactor": 15.0}, {"step": "Mo* → Mo(s)", "reaction_energy_eV": {"rev-vdW-DF2": -1.19, "r²SCAN+rVV10": -1.27, "optB88-vdW": -1.19, "RPBE": -1.09}}]}, {"dose": "SiH3N(CH3)2", "sum": "Mo(s) + 7/2 SiH3N(CH3)2(g) → MoSi2(s) + 7/2 CH3NCH2(g) + 7 H2(g) + 3/2 Si*", "steps": [{"step": "SiH3N(CH3)2(g) → SiH3N(CH3)2*", "times": "7/2", "rev-vdW-DF2": [-2.26, 0.0, 5.0, 4.9, 4.9], "r²SCAN+rVV10": [-2.46, 0.0, 5.0, 4.9, 4.9], "optB88-vdW": [-2.1, 0.0, 5.0, 4.9, 4.9], "RPBE": [-1.1, 0.0, 5.0, 4.9, 4.9]}, {"step": "SiH3N(CH3)2* → SiH2N(CH3)2* + H*", "times": "7/2", "rev-vdW-DF2": [0.24, 0.24, 10.7, 11.2, 11.5], "r²SCAN+rVV10": [0.29, 0.29, 10.2, 10.8, 11.2], "optB88-vdW": [0.26, 0.26, 10.5, 11.0, 11.4], "RPBE": [0.28, 0.28, 10.3, 10.9, 11.3], "bonds_at_the_saddle": "Si–H 2.33 Å", "log10_prefactor": 13.3}, {"step": "SiH2N(CH3)2* → SiHN(CH3)2* + H*", "times": "7/2", "rev-vdW-DF2": [0.35, 0.35, 9.4, 10.1, 10.6], "r²SCAN+rVV10": [0.38, 0.38, 9.0, 9.8, 10.3], "optB88-vdW": [0.36, 0.36, 9.2, 10.0, 10.5], "RPBE": [0.46, 0.46, 8.2, 9.1, 9.7], "bonds_at_the_saddle": "Si–H 2.53 Å", "log10_prefactor": 13.1}, {"step": "SiHN(CH3)2* → SiN(CH3)2* + H*", "times": "7/2", "rev-vdW-DF2": [0.27, 0.28, 10.6, 11.1, 11.5], "r²SCAN+rVV10": [0.28, 0.28, 10.5, 11.0, 11.4], "optB88-vdW": [0.44, 0.44, 8.8, 9.6, 10.2], "RPBE": [0.31, 0.31, 10.1, 10.8, 11.2], "bonds_at_the_saddle": "Si–H 2.46 Å", "log10_prefactor": 13.6}, {"step": "SiN(CH3)2* → N(CH3)2* + Si*", "times": "7/2", "rev-vdW-DF2": [-0.09, 0.21, 11.5, 11.9, 12.1], "r²SCAN+rVV10": [-0.09, 0.24, 11.2, 11.6, 11.9], "optB88-vdW": [-0.08, 0.2, 11.6, 12.0, 12.2], "RPBE": [-0.01, 0.14, 12.3, 12.5, 12.7], "bonds_at_the_saddle": "N–Si 2.77 Å", "log10_prefactor": 13.8}, {"step": "N(CH3)2* → CH3NCH2* + H*", "times": "7/2", "rev-vdW-DF2": [0.37, 0.94, 4.1, 5.6, 6.6], "r²SCAN+rVV10": [0.41, 1.01, 3.3, 5.0, 6.1], "optB88-vdW": [0.44, 1.02, 3.2, 4.9, 6.1], "RPBE": [0.55, 1.06, 2.8, 4.6, 5.8], "bonds_at_the_saddle": "C–H 1.56 Å", "log10_prefactor": 13.9}, {"step": "CH3NCH2* → CH3NCH2(g)", "times": "7/2", "rev-vdW-DF2": [1.68, 1.68, 1.1, 4.0, 6.1], "r²SCAN+rVV10": [1.74, 1.74, 0.4, 3.5, 5.6], "optB88-vdW": [1.66, 1.66, 1.2, 4.1, 6.2], "RPBE": [0.68, 0.68, 11.7, 12.8, 13.1], "log10_prefactor": 18.8}, {"step": "3 Mo(s) + Si* → Mo3Si(s)", "times": "1/3", "reaction_energy_eV": {"rev-vdW-DF2": -0.87, "r²SCAN+rVV10": -1.03, "optB88-vdW": -0.8, "RPBE": -0.95}}, {"step": "5/4 Mo3Si(s) + Si* → 3/4 Mo5Si3(s)", "times": "4/15", "reaction_energy_eV": {"rev-vdW-DF2": -0.36, "r²SCAN+rVV10": -0.43, "optB88-vdW": -0.37, "RPBE": -0.46}}, {"step": "1/7 Mo5Si3(s) + Si* → 5/7 MoSi2(s)", "times": "7/5", "reaction_energy_eV": {"rev-vdW-DF2": -0.2, "r²SCAN+rVV10": -0.25, "optB88-vdW": -0.17, "RPBE": -0.26}}, {"step": "2 H* → H2*", "times": "7", "rev-vdW-DF2": [-0.2, 0.04, 13.0, 13.1, 13.1], "r²SCAN+rVV10": [-0.16, 0.1, 13.0, 13.1, 13.1], "optB88-vdW": [-0.27, 0.0, 13.0, 13.1, 13.1], "RPBE": [-0.3, 0.0, 13.0, 13.1, 13.1], "bonds_at_the_saddle": "H–H 1.39 Å", "log10_prefactor": 13.4}, {"step": "H2* → H2(g)", "times": "7", "rev-vdW-DF2": [0.38, 0.38, 11.6, 12.2, 12.5], "r²SCAN+rVV10": [0.45, 0.45, 10.9, 11.5, 12.0], "optB88-vdW": [0.32, 0.32, 12.2, 12.6, 12.9], "RPBE": [0.16, 0.16, 13.0, 13.1, 13.1], "log10_prefactor": 15.5}]}]}, "competing_reactions": {"fastest_steps_of_each_reactant_and_ligand": {"MoF6*": [{"step": "MoF6* + SiH3* → MoF5* + SiH3F*", "note": "Its top is the highest of several saddles. In DFT further bonds parted beyond its top.", "rev-vdW-DF2": [-1.59, 0.51, 5.7, 6.7, 7.4], "r²SCAN+rVV10": [-1.41, 0.58, 5.0, 6.1, 6.9], "optB88-vdW": [-1.45, 0.54, 5.4, 6.4, 7.2], "RPBE": [-1.05, 1.07, -0.2, 1.8, 3.2], "bonds_at_the_saddle": "Mo–F 2.04 Å, F–Si 2.13 Å", "log10_prefactor": 11.2}, {"step": "MoF6* → MoF5* + F*", "values": "as above"}, {"step": "MoF6* + Si* → MoF5* + SiF*", "rev-vdW-DF2": [-1.22, 0.73, 4.2, 5.5, 6.5], "r²SCAN+rVV10": [-1.07, 0.99, 1.4, 3.3, 4.6], "optB88-vdW": [-1.09, 0.78, 3.7, 5.2, 6.2], "RPBE": [-0.75, 1.11, 0.2, 2.2, 3.7], "bonds_at_the_saddle": "Mo–F 2.15 Å, F–Si 2.27 Å", "log10_prefactor": 12.0}, {"step": "MoF6* → MoF6(g)", "rev-vdW-DF2": [1.98, 1.98, -5.2, -1.6, 0.8], "r²SCAN+rVV10": [2.59, 2.59, -11.7, -7.0, -3.8], "optB88-vdW": [2.22, 2.22, -7.8, -3.8, -1.0], "RPBE": [1.26, 1.26, 2.5, 4.7, 6.2], "log10_prefactor": 15.7}], "SiH3N(CH3)2*": [{"step": "SiH3N(CH3)2* → SiH2N(CH3)2* + H*", "values": "as above"}, {"step": "SiH3N(CH3)2* → N(CH3)2* + SiH3*", "rev-vdW-DF2": [0.44, 1.54, -1.8, 1.0, 2.9], "r²SCAN+rVV10": [0.49, 1.66, -3.1, -0.1, 2.0], "optB88-vdW": [0.46, 1.52, -1.7, 1.1, 3.0], "RPBE": [0.46, 1.6, -2.4, 0.4, 2.5], "bonds_at_the_saddle": "N–Si 3.22 Å", "log10_prefactor": 14.5}, {"step": "SiH3N(CH3)2* → SiH3N(CH3)2(g)", "rev-vdW-DF2": [2.26, 2.26, -4.4, -0.3, 2.5], "r²SCAN+rVV10": [2.46, 2.46, -6.5, -2.0, 1.1], "optB88-vdW": [2.1, 2.1, -2.6, 1.1, 3.8], "RPBE": [1.1, 1.1, 7.9, 9.9, 11.2], "log10_prefactor": 19.6}]}, "the_precursor_alone": {"about": "One dose and purge of the precursor on the clean face at 400 °C, in rev-vdW-DF2's simulation.", "gases_given_off_less_taken_up_per_nm2": {"MoF6(g)": -9.8, "MoF5(g)": 5.2, "SiF4(g)": 3.8, "MoF4(g)": 0.13}, "left_on_each_nm2": {"F*": 18}, "one_of_its_routes": "MoF6(g) → MoF5(g) + F*", "steps": [{"step": "MoF6(g) → MoF6*", "values": "as above"}, {"step": "MoF6* → MoF5* + F*", "values": "as above"}, {"step": "MoF5* → MoF5(g)", "rev-vdW-DF2": [2.89, 2.89, -10.7, -5.5, -1.9], "r²SCAN+rVV10": [3.13, 3.13, -13.2, -7.6, -3.7], "optB88-vdW": [2.91, 2.91, -11.0, -5.7, -2.1], "RPBE": [1.48, 1.48, 4.3, 6.9, 8.6], "log10_prefactor": 19.9}]}, "by_thermodynamics": {"about": "Each reactant's most favourable overall reaction by itself or with the film, whatever its rate, among the calculated solids and this network's gases, by rev-vdW-DF2's free energy at 300 °C.", "MoF6": {"reaction": "3/2 Mo3Si(s) + MoF6(g) → 11/2 Mo(s) + 3/2 SiF4(g)", "electronic energy, and free energy at 200, 300 and 400 °C with each gas at 1 bar, in eV": {"rev-vdW-DF2": [-4.13, -4.45, -4.52, -4.59], "r²SCAN+rVV10": [-4.44, -4.76, -4.83, -4.9], "optB88-vdW": [-4.38, -4.7, -4.77, -4.84], "RPBE": [-3.94, -4.26, -4.34, -4.4]}, "agreement": "The functionals agree on the sign at 300 °C, where they differ by up to 0.49 eV, or 11% of its mean size."}, "SiH3N(CH3)2": {"reaction": "53/16 Mo3Si(s) + SiH3N(CH3)2(g) → 19/16 Mo5Si3(s) + 1/4 Si3N4(s) + 2 Mo2C(s) + 9/2 H2(g)", "electronic energy, and free energy at 200, 300 and 400 °C with each gas at 1 bar, in eV": {"rev-vdW-DF2": [-1.66, -4.09, -4.44, -4.81], "r²SCAN+rVV10": [-1.33, -3.76, -4.12, -4.48], "optB88-vdW": [-1.66, -4.09, -4.44, -4.81], "RPBE": [-0.62, -3.06, -3.41, -3.78]}, "agreement": "The functionals agree on the sign at 300 °C, where they differ by up to 1.03 eV, or 25% of its mean size."}}, "decomposition_in_the_gas": {"method": "Single points in Gaussian bases in our DFT code, on PBE0-D3(BJ) structures, for the single steps that a search with the learned potential OrbMol-v2 found likeliest. Saddles have transition-state theory's rates, and bonds that break without one a ceiling, from rejoining at every collision. The rates are for 10 Pa of the vapour in 100 Pa of N2, and are forward ones alone, so less is lost where the products rejoin. Surfaces, chains and routes of several steps aren't counted, and can be far faster. Against 5 measured rates of silanes' and aluminium alkyls' eliminations at high pressure, the rates were off by a mean factor of 18.1 in ωB97M-V, 19.8 in PBE0-D3(BJ) and 86.0 in r²SCAN-D4. As free-energy barriers, in ωB97M-V, 8 differences between them of over 0.2 eV (0.68 on average) were 29% off, and 100% had the right sign. So ωB97M-V missed our pass mark (tenfold, with differences under 50% off and 85% right in sign). No transition metal's rate was checked, nor the slowing at low pressure. These rates aren't in the simulation.", "MoF6": {"fastest_at_400_°C": "MoF6 → MoF5 + F", "log10 of a ceiling on the calculated channels' forward rate per second at 200, 300 and 400 °C": {"ωB97M-V": [-19.4, -12.8, -8.2], "PBE0-D3(BJ)": [-20.0, -13.2, -8.6], "r²SCAN-D4": [-26.0, -18.2, -12.8], "ωB97M(2)": [-21.4, -14.5, -9.6], "CCSD(T)": [-19.9, -13.2, -8.6]}}, "SiH3N(CH3)2": {"fastest_at_400_°C": "SiH3N(CH3)2 → SiHN(CH3)2 + H2", "log10 of the calculated channels' forward rate per second at 200, 300 and 400 °C": {"ωB97M-V": [-14.8, -9.8, -6.3], "PBE0-D3(BJ)": [-13.4, -8.7, -5.3], "r²SCAN-D4": [-12.9, -8.3, -4.9], "ωB97M(2)": [-15.8, -10.6, -7.0], "CCSD(T)": [-15.0, -10.0, -6.5]}}}}, "simulated_growth": {"about": "Simulated every 25 °C. Growth is the metal's atoms a nm² in the last cycle, and counts from 0.15. It's unlimited, as in chemical vapour deposition, if it's over 30 or if a dose of the precursor by itself still deposits over a quarter as much after 200 to 1,900 s of it, on the shared steps, which lack any traps or routes that this cycle's add. That deposit may then still be changing, by tenfold or more. What one reactant deposits otherwise is named at about that share, and etching is a net loss of the metal. Such rates assume an endless supply of gas. Self-limited growth needn't be saturated, since the cycle may clear the residues that stop a reactant by itself. A window is where growth is self-limited, the metal's share of the deposit is within 9 at.% of the film's, the precursor doesn't go on depositing with its residues, and no foreign solid is named. One is named only if it's favoured at the end of every dose (in unlimited growth, of the precursor's), among the elements and the incomplete set of compounds, nearly all binary, that were calculated. The face also has to hold over one atom a nm² of each of its foreign elements, even if only in whole ligands, so a solid may be favoured within a window too. Of several, the one that gains most for each of its atoms is named, though another may be more stable. Where the cycles swing, and no solid passes that test in all of them, one that passes it in over half of them is named. All four functionals put every checked deposition from a halide, a carbonyl or RuO4 too far uphill, by about half of its enthalpy's mean size, so a lack of growth, or etching, may be false even where they agree.", "doubt": "In rev-vdW-DF2 at 225 to 400 °C a dose converts or removes nearly all of the main solid in the one layer within reach, so with a deeper reach it might go on. Near or below the simulated amounts of F*, DFT's layers rebuild the face or react, so their saturation is unsure, and a real face may go on reacting.", "rev-vdW-DF2": {"outcomes": {"50 °C": "no growth of Mo3Si", "75 to 100 °C": "no growth of Mo3Si, with solid C favoured", "125 to 175 °C": "no growth of Mo3Si, with solid Si3N4 favoured", "200 °C": "no growth of Mo3Si, with solid C favoured", "225 to 625 °C": "self-limited growth, off the film's composition, with solid C favoured; a dose converts or removes nearly all of the main solid within reach, so the amounts may depend on that assumed depth", "650 °C": "etching, with solid C favoured; a dose converts or removes nearly all of the main solid within reach, so the amounts may depend on that assumed depth"}, "°C": [100, 150, 200, 250, 300, 350, 400], "Mo in a cycle": [0.11, 0.031, 0.13, 15, 15, 15, 14], "Si in a cycle": [0.22, 0.063, 0.27, 30, 30, 30, 28], "Mo from the precursor alone": [0, 0, 0, 0, 0, 0, 0], "still_changing_in_the_last_cycle": "100 °C", "earlier_cycles_that_did_grow_where_the_last_doesn't,_if_ten_or_more": {"100 °C": 51, "125 °C": 23, "200 °C": 14}, "at_200_°C_where_the_cycles_give_no_growth": {"left_on_each_nm2": {"Si*": 15, "C2*": 7.4, "N*": 0.86}, "most_limiting_step": "MoF* → Mo* + F*, in the dose and purge of MoF6. Its barrier on the bare face is 1.07 eV. Made ten times faster both ways, it raises the growth a few cycles later from 0.13 to 1.1, the most of 19 tried that pile up no residue. Over the last 20 of 200 more cycles the mean growth is 1.1 with that haste, and 0.13 without. It makes a bare adatom, which real growth may not need."}}, "r²SCAN+rVV10": {"outcomes": {"50 °C": "no growth of Mo3Si", "75 to 125 °C": "no growth of Mo3Si, with solid SiC favoured", "150 to 225 °C": "no growth of Mo3Si, with solid Si3N4 favoured", "250 to 650 °C": "self-limited growth, off the film's composition, with solid C favoured; a dose converts or removes nearly all of the main solid within reach, so the amounts may depend on that assumed depth"}, "°C": [100, 150, 200, 250, 300, 350, 400], "Mo in a cycle": [0.039, 0.03, 0.051, 11, 13, 16, 16], "Si in a cycle": [0.077, 0.06, 0.1, 22, 26, 31, 32], "Mo from the precursor alone": [0, 0, 0, 0, 0, 0, 0], "still_changing_in_the_last_cycle": "100 to 125 °C", "earlier_cycles_that_did_grow_where_the_last_doesn't,_if_ten_or_more": {"125 °C": 18, "225 °C": 25}, "at_225_°C_where_the_cycles_give_no_growth": {"left_on_each_nm2": {"Si*": 14, "C2*": 7.4, "N*": 2.4}, "most_limiting_step": "MoF* → Mo* + F*, in the dose and purge of MoF6. Its barrier on the bare face is 1.11 eV. Made ten times faster both ways, it raises the growth a few cycles later from 0.14 to 1.1, the most of 19 tried that pile up no residue. Over the last 20 of 200 more cycles the mean growth is 1.1 with that haste, and 0.14 without. It makes a bare adatom, which real growth may not need."}}, "optB88-vdW": {"outcomes": {"50 °C": "no growth of Mo3Si, with solid C favoured", "75 to 100 °C": "self-limited growth, off the film's composition, with solid SiC favoured", "125 to 150 °C": "no growth of Mo3Si, with solid Si3N4 favoured", "175 to 600 °C": "self-limited growth, off the film's composition, with solid C favoured; a dose converts or removes nearly all of the main solid within reach, so the amounts may depend on that assumed depth", "625 to 650 °C": "etching, with solid C favoured; a dose converts or removes nearly all of the main solid within reach, so the amounts may depend on that assumed depth"}, "°C": [100, 150, 200, 250, 300, 350, 400], "Mo in a cycle": [0.45, 0.067, 14, 15, 15, 15, 14], "Si in a cycle": [0.9, 0.13, 28, 30, 30, 30, 28], "Mo from the precursor alone": [0, 0, 0, 0, 0, 0, 0], "still_changing_in_the_last_cycle": "625 °C", "earlier_cycles_that_did_grow_where_the_last_doesn't,_if_ten_or_more": {"125 °C": 11, "150 °C": 10}, "where_the_layer_swings_from_cycle_to_cycle_so_that_the_last_ones'_mean_is_given": "175 and 225 to 325 °C", "at_50_°C_where_the_cycles_give_no_growth": {"left_on_each_nm2": {"MoF*": 5.3, "Si*": 3.0, "SiF2N(CH3)2*": 2.1, "SiN(CH3)2*": 0.12}, "most_limiting_step": "MoF* → Mo* + F*, in the dose and purge of SiH3N(CH3)2. Its barrier on the bare face is 1.01 eV. Made ten times faster both ways, it raises the growth a few cycles later from 0.015 to 0.15, the most of 18 tried that pile up no residue. Over the last 20 of 200 more cycles the mean growth is 0.15 with that haste, and 0.015 without. It makes a bare adatom, which real growth may not need."}}, "RPBE": {"outcomes": {"50 to 125 °C": "no growth of Mo3Si", "150 to 175 °C": "self-limited growth, off the film's composition", "200 to 650 °C": "self-limited growth, off the film's composition; a dose converts or removes nearly all of the main solid within reach, so the amounts may depend on that assumed depth"}, "°C": [100, 150, 200, 250, 300, 350, 400], "Mo in a cycle": [0.024, 0.71, 6.3, 6.9, 7.8, 7.0, 6.7], "Si in a cycle": [0.047, 1.4, 13, 14, 16, 14, 13], "Mo from the precursor alone": [0.0053, 0, 0, 0, 0, -0.005, -0.017], "at_125_°C_where_the_cycles_give_no_growth": {"left_on_each_nm2": {"Si*": 6.8, "MoF*": 0.52}, "most_limiting_step": "MoF6* → MoF5* + F*, in the dose and purge of MoF6. Its barrier on the bare face is 1.03 eV. Made ten times faster both ways, it raises the growth a few cycles later from 0.13 to 0.56, the most of 23 tried that pile up no residue. Over the last 20 of 200 more cycles the mean growth is 0.57 with that haste, and 0.13 without."}}, "rev-vdW-DF2, if every adsorbate crowds every other": {"50 to 75 °C": "no growth of Mo3Si, with solid C favoured", "100 °C": "self-limited growth, off the film's composition, with solid Si3N4 favoured", "125 to 150 °C": "self-limited growth, off the film's composition", "175 to 200 °C": "no growth of Mo3Si", "225 to 375 °C": "self-limited growth, off the film's composition; a dose converts or removes nearly all of the main solid within reach, so the amounts may depend on that assumed depth", "400 °C": "no growth of Mo3Si, with solid MoF3 favoured", "425 to 500 °C": "no growth of Mo3Si", "525 °C": "self-limited growth, off the film's composition; a dose converts or removes nearly all of the main solid within reach, so the amounts may depend on that assumed depth", "550 to 650 °C": "etching; a dose converts or removes nearly all of the main solid within reach, so the amounts may depend on that assumed depth"}, "rev-vdW-DF2, if a metal atom can join or leave the film with one halogen, as at a kink": {"50 to 600 °C": "self-limited growth, off the film's composition, with solid C favoured; a dose converts or removes nearly all of the main solid within reach, so the amounts may depend on that assumed depth", "625 to 650 °C": "etching, with solid C favoured; a dose converts or removes nearly all of the main solid within reach, so the amounts may depend on that assumed depth"}}, "one_simulated_cycle": {"about": "Cycle 100 of rev-vdW-DF2's simulation at 325 °C, on each nm². Only the largest amounts are given.", "doses": [{"dose": "MoF6", "gases_given_off_less_taken_up": {"SiF4(g)": 19, "MoF6(g)": -15, "SiF2(g)": 7.2, "MoF5(g)": 0.19, "MoF4(g)": 0.0056}, "left_after_its_purge": {"C2*": 6.8, "F*": 1.4}, "change_in_solids": {"Mo(s)": 20, "MoSi2(s)": -5.0}}, {"dose": "SiH3N(CH3)2", "gases_given_off_less_taken_up": {"H2(g)": 120, "SiH3N(CH3)2(g)": -57, "CH3NCH2(g)": 55, "HCN(g)": 2.0, "C2H2(g)": 0.94, "SiHF3(g)": 0.38, "SiF2(g)": 0.067}, "left_after_its_purge": {"Si*": 16, "C2*": 6.8}, "change_in_solids": {"MoSi2(s)": 20, "Mo(s)": -20}}]}, "simulated_window_up_to_400_°C": {"rev-vdW-DF2": "none", "r²SCAN+rVV10": "none", "optB88-vdW": "none", "RPBE": "none", "agreement": "No functional has one.", "rev-vdW-DF2, if every adsorbate crowds every other": "none", "rev-vdW-DF2, if a metal atom can join or leave the film with one halogen, as at a kink": "none", "self-limited growth, without the window's other conditions": {"rev-vdW-DF2": "225 to 400 °C", "r²SCAN+rVV10": "250 to 400 °C", "optB88-vdW": "75 to 100 and 175 to 400 °C", "RPBE": "150 to 400 °C"}}}